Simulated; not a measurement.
{"formula": "ScAu8Al2", "space_group": "C2/m", "property": "orbital make-up of the electronic states", "method": {"name": "r²SCAN, with Löwdin's projections of the states", "program": "our DFT code", "known_error": "In our tests on 61 crystals, our DFT code and VASP agreed within 0.05 eV on a centre and 1 point on a share nine times in ten, but another choice of orbitals often changes a share by 10 to 60% of itself, and typically moves a centre by 0.1 eV, or by 0.3 for an early metal's d and 0.7 for a metal's p."}, "notes": ["Our DFT code projects the states on free atoms' orbitals, made orthogonal by Löwdin's method, and our own script averages over energy, so counts and shares are approximate.", "A shell's centre is the mean energy of the middle 80% of its filled states, over all its element's atoms, and its marks are the means around their 10% and 90% points. Its count includes its share of the bonds, so a formally empty shell has one too.", "Energies are from the Fermi level, and states are counted down to −12 eV, or −17 for Sc 3d and Al 3p. A shell may have gaps between its marks, so its centre is a mean and needn't be a level. Weight in a distant band can pull a mark far out, and the centre too.", "Densities of states are of both spins, and are converged to about 5%, except beside narrow peaks and in dips. Those at the Fermi level are averaged over about 0.1 eV, so beside a steep edge they take in its tail.", "The d shell of Sc is wide enough to take in part of the neighbours' states, so its weight in the filled states and at the Fermi level can be too high.", "These states are calculated without spin–orbit coupling, which would split Au 5d."], "caution": "Some of these results are doubtful; see the notes after them.", "values": {"filled_shells": {"Sc 3d": {"electrons_per_atom": 1.9, "centre_eV": -3.18, "lower_mark_eV": -6.8, "upper_mark_eV": -0.4}, "Au 5d": {"electrons_per_atom": 9.7, "centre_eV": -5.3, "lower_mark_eV": -7.1, "upper_mark_eV": -3.4}, "Al 3p": {"electrons_per_atom": 2.5, "centre_eV": -4.82, "lower_mark_eV": -8.5, "upper_mark_eV": -0.9}}, "states_at_the_fermi_level_per_eV_per_atom": 0.26, "mean_states_per_eV_per_atom_in_ranges_from_the_fermi_level": {"−1.5 to 0 eV": 0.26, "−0.3 to 0 eV": 0.23, "0 to 0.3 eV": 0.34, "0 to 1.5 eV": 0.44}, "shares_at_the_fermi_level_percent": {"Sc 3d": 20, "Al 3p": 19, "Au 5d": 18, "the rest": 43}, "states_at_the_fermi_level_per_eV_per_atom_of_its_element": {"Sc 3d": 0.56, "Au 5d": 0.065, "Al 3p": 0.27}}, "structure": {"cell": {"a": 14.519, "b": 4.118, "c": 6.608, "beta": 107.84}, "sites": [["Sc", "2a", 0, 0, 0], ["Au", "4i", 0.112, 0, 0.4663], ["Au", "4i", 0.1792, 0, 0.92], ["Au", "4i", 0.355, 0, 0.7938], ["Au", "4i", 0.4578, 0, 0.2726], ["Al", "4i", 0.2784, 0, 0.3406]], "relaxed_in": "r²SCAN", "starting_structure": "a calculated one from the Alexandria database"}, "ground_state": {"method": "r²SCAN", "program": "our DFT code", "energy_above_hull_meV_per_atom": 52, "magnetic_order": "none"}, "notes_on_the_results": {"notes": ["Within 1.5 eV of the Fermi level the density of states, per eV and atom and averaged over about 0.1 eV, is highest (0.55) at the upper end of that range. Within 1.5 eV of the Fermi level it is lowest (0.22) at −0.10 eV.", "The rest of the states lies in shells that aren't named, such as most elements' outer s, or in no orbital, as between the atoms. At the Fermi level it is so large that the named shells are a poor description. Most metals' empty p shells aren't projected on, so their neighbours' counts and shares take in part of that weight."]}, "run_times": {"this_property": ["Our DFT code, r²SCAN single point with density of states (11 atoms, 486 k-points, 3,179-point k-mesh for the density of states): 80 s on 16 vCPUs (AMD EPYC)."]}}